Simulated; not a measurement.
{"material": "amorphous B₅₈Si₂₃N₁₉ at 2.611 g/cm³", "nominal_atomic_percent": {"B": 58.0, "N": 19.0, "Si": 23.0}, "how_its_cells_were_made": "Learned potentials (NEPs) cooled 6 melts of about 100 atoms (starting temperature 3000 to 3800 K) at 6.5 to 27 K/ps, at the stated density. Of several coolings of each, the amorphous one of lowest energy was annealed by the learned potential PET-MAD. The amorphous ones were 6 from NEP89. VASP, in r²SCAN+rVV10 without spin, then relaxed each glass's atoms at 0 K. Springs hindered gas molecules from forming while it was hot. The density is an input. So fast a quench leaves far more dangling bonds than a real film has, and the composition may really crystallise or unmix.", "cell": "Number 5 of 6. One cell's values scatter about the glass's.", "atoms_in_the_cell": {"B": 57, "N": 19, "Si": 23}, "structure": {"method": "A learned potential's quench, last relaxed in r²SCAN+rVV10 by our DFT code.", "cubic_cell_side_angstrom": 9.906, "positions_angstrom": {"B": [[1.47, 2.48, 0.25], [3.71, 7.24, 6.44], [8.85, 9.61, 7.09], [5.25, 9.85, 9.85], [1.99, 7.29, 5.77], [4.82, 2.53, 4.39], [1.89, 8.97, 8.78], [3.15, 2.22, 7.13], [3.7, 1.24, 4.09], [9.64, 8.65, 2.4], [8.06, 0.97, 4.37], [9.03, 9.6, 5.17], [8.69, 5.84, 2.99], [0.41, 0.36, 2.54], [0.0, 0.92, 4.19], [5.77, 8.22, 9.66], [5.99, 4.97, 5.31], [9.2, 3.06, 9.33], [3.32, 4.33, 0.19], [4.5, 1.45, 7.73], [7.36, 0.51, 2.85], [7.43, 6.44, 7.57], [5.82, 9.0, 6.83], [8.37, 7.29, 8.62], [0.37, 4.75, 7.15], [7.0, 9.55, 9.37], [0.61, 7.51, 6.75], [7.17, 9.75, 7.56], [6.33, 8.37, 5.2], [8.93, 8.18, 4.0], [6.18, 1.36, 1.95], [5.87, 3.35, 0.23], [9.71, 8.22, 7.98], [8.61, 0.07, 1.67], [4.66, 4.29, 4.33], [8.86, 1.48, 2.87], [8.81, 6.53, 4.41], [5.98, 4.64, 6.97], [2.89, 8.71, 6.0], [3.59, 9.61, 4.75], [7.06, 3.78, 5.96], [7.49, 9.25, 4.28], [2.01, 0.61, 1.92], [0.32, 5.66, 3.49], [2.54, 6.73, 9.77], [9.41, 6.45, 7.44], [2.01, 8.57, 4.45], [0.83, 4.92, 0.19], [4.65, 8.46, 5.64], [6.72, 8.13, 8.18], [5.85, 0.9, 6.86], [0.5, 9.14, 3.96], [7.92, 8.7, 2.65], [6.54, 5.13, 8.38], [6.28, 3.6, 4.35], [4.42, 1.55, 5.86], [4.58, 6.26, 1.06]], "N": [[8.19, 2.69, 8.34], [6.58, 4.64, 9.68], [2.87, 8.02, 9.16], [5.59, 7.22, 0.87], [0.26, 2.02, 9.55], [8.22, 0.1, 0.22], [3.62, 5.76, 0.08], [9.38, 4.38, 0.04], [6.45, 2.71, 1.49], [1.89, 3.9, 0.17], [7.59, 5.43, 2.13], [8.46, 6.98, 0.16], [0.54, 8.87, 9.33], [4.97, 0.64, 1.37], [4.34, 0.73, 8.98], [4.35, 3.35, 0.29], [1.2, 6.33, 0.27], [2.33, 1.53, 0.88], [8.89, 2.98, 2.69]], "Si": [[7.29, 3.65, 2.66], [0.09, 7.62, 0.7], [4.12, 5.37, 6.62], [4.08, 5.76, 3.07], [7.15, 6.56, 5.55], [6.7, 1.93, 5.42], [5.0, 7.81, 3.69], [3.8, 9.62, 2.6], [6.69, 7.24, 2.19], [0.44, 5.91, 5.57], [9.48, 0.46, 9.01], [2.03, 6.67, 3.68], [0.13, 1.22, 6.33], [2.17, 0.38, 7.17], [4.41, 8.05, 8.18], [8.01, 5.35, 0.39], [1.75, 2.06, 3.98], [8.87, 3.33, 6.81], [3.93, 1.72, 0.41], [3.14, 3.3, 5.36], [0.41, 3.76, 3.19], [6.64, 1.92, 8.55], [2.29, 4.08, 7.48]]}}, "density": {"method": "It's an input.", "g_per_cm3": 2.61}, "pressure": {"method": "The static pressure at that density, in r²SCAN+rVV10 by our DFT code.", "known_error": "It was within 1.5 GPa of VASP's in 19 films. It depends on the quench, and isn't a prediction of a deposited film's stress.", "gpa": 0.7}, "thermal_conductivity": {"method": "Calculated by the harmonic theory of Allen and Feldman, in r²SCAN+rVV10 without spin, by our plane-wave PAW DFT code. That relaxed the cell's atoms again at its volume, to 0.003 eV/Å, and found its force constants by perturbation theory, at 500 eV and the k-point (¼, ¼, ¼). They were interpolated to 4×4×4 wavevectors. The long-ranged forces of the Born charges are left out in this cell, where the filled and empty levels at that k-point, which may be a defect's, lie within 0.5 eV, and the levels there are smeared by 0.05 eV. A mode's diffusivity sums its couplings to the others by the heat flux, and we gave that sum's delta function a Gaussian's standard deviation of 1.9 meV, which is four spacings of the lower half of the modes. The modes have Bose–Einstein statistics, and the structure is frozen at every temperature. Anharmonicity, the long free paths of sound waves, any electrons' heat and a film's interfaces are left out.", "known_error": "It failed its check, and can read far too low. For 17 films of silicon nitride, silicon and carbon at room temperature, it gave a median 0.7 of the measured value, and 0.4 to 1.0 for eight in ten. It told them apart no better than one constant does. Hydrogenated silicon came out at a third of the measured value, and a bulk diamond-like carbon at under a tenth. Three carbon films read 0.8 to 1.5 at room temperature, and 0.4 to 0.9 at 100 K.", "cautions": ["Some of these results are doubtful; see the notes after them."], "at_300_k_w_per_m_k": 1.13, "along_x_y_and_z_at_300_k_w_per_m_k": [1.25, 1.18, 0.947], "by_temperature_w_per_m_k": {"100 K": 0.44, "150 K": 0.694, "200 K": 0.886, "250 K": 1.03, "300 K": 1.13, "400 K": 1.25, "500 K": 1.33, "600 K": 1.37}, "notes_on_the_results": {"cautions": ["In this cell, halving or doubling the Gaussian changes the value at 100 K by 22%."]}}, "run_times": ["r²SCAN+rVV10 relaxation, perturbation theory and Allen–Feldman sums in our DFT code (99 atoms): 353 s on 16 vCPUs (AMD EPYC)."]}